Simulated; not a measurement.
{"formula": "C32H26N2O4", "space_group": "P-1", "property": "relaxed structure and formation energy", "method": {"name": "r²SCAN+rVV10", "program": "dft", "known_error": "On molecular and organic crystals with hydrogen in our tests, none with a Hubbard U, it put 14 formation energies 0.1 eV per atom below their measured enthalpies, and made volumes 5% too small, on average. Its competing phases and elements may have used any of our builds. Put on one zero, their energies agreed within 0.13 meV per atom in nine of ten, but about one magnetic run in fifty ended in another state."}, "notes": ["The hull is built from a list of measured and predicted phases of these elements, in the same method. Most of those were relaxed by a learned potential and then loosely by DFT, which in a few left the potential's cell as it was.", "The formation energy leaves out zero-point energy, which matters with so much hydrogen.", "The cohesive energy is relative to free atoms, and not to free molecules.", "An organic compound can lie far above the hull and still keep, since its bonds change only over high barriers.", "The groups are judged by their atoms' distances, and leave out bonds to metals.", "A label such as C1 counts that element's sites, in the structure's order.", "The formation energy is relative to graphite, H₂ molecules, O₂ molecules and N₂ molecules.", "Our list of phases has no other structure of this formula, so none was compared."], "caution": "Some of these results are doubtful; see the notes after them.", "structure": {"cell": {"a": 4.524, "b": 8.837, "c": 14.185, "alpha": 76.12, "beta": 87, "gamma": 82.92}, "sites": [["C", "2i", 0.0277, 0.0321, 0.0937], ["C", "2i", 0.0618, 0.0605, 0.1848], ["C", "2i", 0.0713, 0.539, 0.3346], ["C", "2i", 0.0775, 0.5878, 0.593], ["C", "2i", 0.1439, 0.722, 0.6358], ["C", "2i", 0.149, 0.4005, 0.8279], ["C", "2i", 0.1942, 0.8738, 0.9734], ["C", "2i", 0.216, 0.9082, 0.0657], ["C", "2i", 0.2726, 0.9701, 0.2489], ["C", "2i", 0.2909, 0.8474, 0.5622], ["C", "2i", 0.3208, 0.2442, 0.7082], ["C", "2i", 0.3744, 0.305, 0.8951], ["C", "2i", 0.3879, 0.752, 0.9503], ["C", "2i", 0.3976, 0.3352, 0.9854], ["C", "2i", 0.4329, 0.8168, 0.1315], ["C", "2i", 0.4578, 0.8491, 0.223], ["H", "2i", 0.0671, 0.2275, 0.3368], ["H", "2i", 0.0699, 0.365, 0.4686], ["H", "2i", 0.0765, 0.8449, 0.793], ["H", "2i", 0.1561, 0.6187, 0.3718], ["H", "2i", 0.1614, 0.8859, 0.4961], ["H", "2i", 0.2521, 0.4869, 0.2945], ["H", "2i", 0.2823, 0.5341, 0.5636], ["H", "2i", 0.2458, 0.4262, 0.007], ["H", "2i", 0.2944, 0.9921, 0.32], ["H", "2i", 0.2854, 0.6764, 0.6992], ["H", "2i", 0.3092, 0.9506, 0.5904], ["H", "2i", 0.3769, 0.7224, 0.881], ["H", "2i", 0.5134, 0.8024, 0.5407], ["O", "2i", 0.0224, 0.493, 0.1515], ["O", "2i", 0.2929, 0.2201, 0.6279], ["N", "2i", 0.1392, 0.365, 0.7374]], "relaxed_in": "r²SCAN+rVV10", "before_relaxation": {"source": "a measured one from the Crystallography Open Database", "space_group": "P-1", "cell": {"a": 4.634, "b": 8.867, "c": 14.323, "alpha": 76.02, "beta": 87.32, "gamma": 82.44}, "sites": [["C", "2i", 0.0263, 0.0299, 0.0935], ["C", "2i", 0.0577, 0.0563, 0.1835], ["C", "2i", 0.0636, 0.5399, 0.332], ["C", "2i", 0.0765, 0.585, 0.5961], ["C", "2i", 0.1501, 0.7173, 0.6368], ["C", "2i", 0.1534, 0.3963, 0.83], ["C", "2i", 0.1976, 0.8751, 0.9734], ["C", "2i", 0.2163, 0.9088, 0.0651], ["C", "2i", 0.2677, 0.9673, 0.2467], ["C", "2i", 0.2888, 0.8404, 0.5629], ["C", "2i", 0.3252, 0.2431, 0.7108], ["C", "2i", 0.3763, 0.3011, 0.8976], ["C", "2i", 0.3906, 0.7573, 0.9502], ["C", "2i", 0.3995, 0.3294, 0.9864], ["C", "2i", 0.4316, 0.8184, 0.1298], ["C", "2i", 0.4539, 0.8498, 0.221], ["H", "2i", 0.0301, 0.2327, 0.3376], ["H", "2i", 0.057, 0.3708, 0.4584], ["H", "2i", 0.0679, 0.8625, 0.7973], ["H", "2i", 0.1449, 0.6085, 0.3666], ["H", "2i", 0.1643, 0.8772, 0.5064], ["H", "2i", 0.2264, 0.4896, 0.2985], ["H", "2i", 0.2573, 0.5356, 0.5706], ["H", "2i", 0.2696, 0.4097, 0.0049], ["H", "2i", 0.2829, 0.9878, 0.3082], ["H", "2i", 0.2849, 0.6739, 0.6911], ["H", "2i", 0.312, 0.9286, 0.5908], ["H", "2i", 0.3791, 0.735, 0.889], ["H", "2i", 0.4801, 0.795, 0.5437], ["O", "2i", 0.0152, 0.4987, 0.1495], ["O", "2i", 0.2974, 0.2198, 0.6318], ["N", "2i", 0.1463, 0.3636, 0.7398]]}}, "values": {"formation_energy_eV_per_atom": -0.178, "energy_above_hull_meV_per_atom": 130, "cohesive_energy_eV_per_atom": 5.31, "band_gap_eV": 0.98, "gap_is_direct": true, "least_direct_gap_eV": 0.98, "density_g_per_cm3": 1.53, "volume_Å3_per_atom": 8.54, "magnetic_order": "none", "covalent_groups_of_non_metals_per_formula_unit": {"C32H26N2O4": 1}, "dimensions_of_bonding": 0, "is_polar": false, "nearest_neighbours_Å": {"C–H": 1.08, "C–O": 1.22, "C–C": 1.38, "C–N": 1.4}, "neighbours": {"C1, C7, C8, C12, C15 and C16": "3 C at 1.38 to 1.47 Å", "C2, C9, C13 and C14": "1 H at 1.08 Å and 2 C at 1.38 to 1.39 Å (C–C–C 120 to 122°)", "C3": "2 H at 1.09 Å (110° apart), 1 N at 1.47 Å and 1 C at 1.52 Å (N–C–C 112°)", "C4 and C5": "2 H at 1.09 to 1.10 Å (106° apart) and 2 C at 1.52 Å (C–C–C 113°)", "C6 and C11": "1 O at 1.22 to 1.23 Å, 1 N at 1.40 Å and 1 C at 1.47 Å", "C10": "3 H at 1.09 Å and 1 C at 1.52 Å", "H1, H2, H3, H4, H5, H6, H7, H8, H9, H10, H11, H12 and H13": "1 C at 1.08 to 1.10 Å", "O1 and O2": "1 C at 1.22 to 1.23 Å", "N": "3 C (2 at 1.40 and 1 at 1.47 Å)"}, "lowest_mixture_of_other_formulas": [{"formula": "C", "share_of_atoms": 0.453}, {"formula": "CH4", "space_group": "I-43m", "share_of_atoms": 0.234, "formation_energy_eV_per_atom": -0.258, "structure_is_from": "the Materials Project"}, {"formula": "NH3·H2O", "space_group": "Pbca", "share_of_atoms": 0.219, "formation_energy_eV_per_atom": -0.675}, {"formula": "H2O", "space_group": "R-3", "share_of_atoms": 0.094, "formation_energy_eV_per_atom": -1.067, "structure_is_from": "the Materials Project"}], "energy_above_that_mixture_meV_per_atom": 130}, "measured": ["Measured at 150 K: a = 4.634 Å, b = 8.867 Å, c = 14.323 Å, α = 76.02°, β = 87.32° and γ = 82.44° (Pinto et al., Journal of the American Chemical Society, 2015; COD 4123767). The relaxed volume is 3.5% smaller. In the measured cell, the relaxed fractional coordinates put every atom but H within 0.07 Å of its measured place, and every H within 0.20 Å. A measured place of H is often rough, above all where it was found with X-rays, which hardly see H and put it too near the atom that it is bonded to.", "Measured: volume 8.84 Å³/atom (150 K, diffraction)."], "notes_on_the_results": {"notes": ["DFT reaches this structure both by itself and after a learned potential has taken the relaxation's first steps. No distortion of lower symmetry was looked for, except any that an order of spins or orbitals brings, so the crystal may be unstable against one.", "The strongest bonds, judged by their lengths, form separate C₃₂H₂₆O₄N₂ groups, and the shortest contact between those is H–H at 2.24 Å. Between atoms other than H it is C–C at 3.29 Å.", "No moments survive from a start with parallel spins.", "The band gap is direct, at the zone-boundary point k = (0.5, 0.5, 0). The valence bands are as high at the zone-boundary point k = (0.5, 0, 0), to within 0.01 eV. Here k is in the reciprocal axes of the conventional cell.", "In our tests on crystals of molecules, so narrow a gap in r²SCAN+rVV10 was typically 25 to 40% narrower than HSE06's, which may itself be too narrow."]}, "run_times": {"relaxation_and_ground_state": ["The learned potential PET-MAD, first guess at the structure, which DFT may not use (64 atoms): 47 s on 4 vCPUs (AMD EPYC).", "r²SCAN+rVV10 single point, 2 runs (64 atoms, 24 k-points, spin-polarised): 16 to 33 s each on 16 vCPUs (Intel Xeon).", "r²SCAN+rVV10 relaxation, 4 runs (64 atoms): from 15 s (24 k-points, 2 steps) to 43 s (24 k-points, 14 steps) on 16 vCPUs (Intel Xeon), summing to 1.7 min.", "r²SCAN+rVV10 single point with band energies, 3 runs (64 atoms, 24 k-points): from 22 s to 55 s (both of those: bands at 45 k-points) on 16 vCPUs (Intel Xeon), summing to 2.1 min.", "Together these used 77 vCPU-minutes."]}}